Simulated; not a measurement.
{"formula": "Sr7YbIr2O12", "space_group": "R32", "property": "orbital make-up of the electronic states", "method": {"name": "r²SCAN, with Löwdin's projections of the states", "program": "our DFT code", "known_error": "In our tests on 61 crystals, our DFT code and VASP agreed within 0.05 eV on a centre and 1 point on a share nine times in ten, but another choice of orbitals often changes a share by 10 to 60% of itself, and typically moves a centre by 0.1 eV, or by 0.3 for an early metal's d and 0.7 for a metal's p."}, "notes": ["Our DFT code projects the states on free atoms' orbitals, made orthogonal by Löwdin's method, and our own script averages over energy, so counts and shares are approximate.", "A shell's centre is the mean energy of the middle 80% of its filled states, over all its element's atoms, and its marks are the means around their 10% and 90% points. Its count includes its share of the bonds, so a formally empty shell has one too.", "What a shell has below the lowest energy that is counted, as in the 2s bands of N, O and F, is left out, so its count can be short.", "Energies are from the Fermi level, and states are counted down to −12 eV. A shell may have gaps between its marks, so its centre is a mean and needn't be a level. Weight in a distant band can pull a mark far out, and the centre too.", "Densities of states are of both spins, and are converged to about 5%, except beside narrow peaks and in dips. Those at the Fermi level are averaged over about 0.1 eV, so beside a steep edge they take in its tail.", "The rest of the states lies in shells that aren't named, such as most elements' outer s, or in no orbital, as between the atoms. Most metals' empty p shells aren't projected on, so their neighbours' counts and shares take in part of that weight.", "The empty d shell of Sr is projected on for the shares, and not for the counts.", "The d shells of Sr and Yb are wide enough to take in part of the neighbours' states, so their weight in the filled states and at the Fermi level can be too high.", "These states are calculated without spin–orbit coupling, which would split Ir 5d and Yb 4f.", "The remaining notes are on the crystal's structure and ground state.", "r²SCAN binds trivalent Yb too weakly, by about 0.6 eV for each Yb atom beyond its usual error, and divalent YbCl₂ by 0.4, in our tests against measurement. It also puts Yb's filled 4f levels too high, which narrows the gap of a compound of divalent Yb or closes it.", "r²SCAN can give a metal moments that are too large, or that the real one lacks, and can choose the wrong order."], "caution": "The crystal's structure or ground state is in some doubt; see the notes after the results.", "structure": {"cell": {"a": 9.764, "c": 11.58}, "sites": [["Sr", "3a", 0, 0, 0], ["Sr", "9d", 0.3651, 0, 0], ["Sr", "9e", 0.6325, 0, 0.5], ["Yb", "3b", 0, 0, 0.5], ["Ir", "6c", 0, 0, 0.2561], ["O", "18f", 0.0246, 0.8445, 0.6358], ["O", "18f", 0.0247, 0.1827, 0.1523]], "relaxed_in": "r²SCAN", "starting_structure": "a guess, made by putting other elements into another crystal's structure, and relaxing or resizing it with learned potentials"}, "values": {"filled_shells": {"Yb 5d": {"electrons_per_atom": 1.2, "centre_eV": -4.04, "lower_mark_eV": -5.8, "upper_mark_eV": -1.5}, "Yb 4f": {"electrons_per_atom": 13.2, "centre_eV": -1.35, "lower_mark_eV": -2.6, "upper_mark_eV": -0.6}, "Ir 5d": {"electrons_per_atom": 6.9, "centre_eV": -3.17, "lower_mark_eV": -5.6, "upper_mark_eV": -0.2}, "O 2p": {"electrons_per_atom": 5.1, "centre_eV": -3.46, "lower_mark_eV": -5.5, "upper_mark_eV": -1.7}}, "states_at_the_fermi_level_per_eV_per_atom": 0.39, "mean_states_per_eV_per_atom_in_ranges_from_the_fermi_level": {"−1.5 to 0 eV": 0.58, "−0.3 to 0 eV": 0.52, "0 to 0.3 eV": 0.15, "0 to 1.5 eV": 0.061}, "shares_at_the_fermi_level_percent": {"Ir 5d": 57, "O 2p": 36, "Sr 4d": 3, "Yb 4f": 1, "Yb 5d": 1, "the rest": 2}, "states_at_the_fermi_level_per_eV_per_atom_of_its_element": {"Sr 4d": 0.037, "Yb 5d": 0.055, "Yb 4f": 0.095, "Ir 5d": 2.43, "O 2p": 0.26}}, "ground_state": {"method": "r²SCAN", "program": "our DFT code", "energy_above_hull_meV_per_atom": 8, "magnetic_order": "ferromagnetic"}, "notes_on_the_results": {"notes": ["Within 1.5 eV of the Fermi level the density of states, per eV and atom and averaged over about 0.1 eV, is highest (1.18) at −0.60 eV. It stays above half of that from −0.72 to −0.23 eV. Within 1.5 eV of the Fermi level it is lowest (0.000) at the upper end of that range.", "The remaining notes are on the crystal's structure and ground state.", "The Ir ions lie on a symmetry axis and, by a rough count from the net moment, may have their d level partly filled. Uniform strains that split it led to no clearly lower state, but no run started from a Jahn–Teller distortion that alternates from ion to ion. So r²SCAN could have missed a gap that needs such a distortion, or an order of the orbitals or charges.", "The ground state's Fermi level lies about 0.5 eV below a gap of about 2.3 eV, with 2 holes between them for every 22 atoms.", "With an open 4f shell on Yb, the crystal may really have a gap: in our tests r²SCAN left none in NaYbS₂, to which HSE06 gave 2.2 eV."]}, "run_times": {"this_property": ["Our DFT code, r²SCAN single point with density of states, 2 runs (22 atoms, 5×5×5 k-mesh, 10×10×10 k-mesh for the density of states, spin-polarised): 5.8 to 6.5 min each on 16 vCPUs (Intel Xeon).", "Of these, the runs added for the analysis of the shells (methods run: r²SCAN) used 1.7 vCPU-hours.", "Of these, the runs added for the analysis of the Fermi level (methods run: r²SCAN) used 92 vCPU-minutes.", "A calculation may also rest on runs that weren't added for it."]}}